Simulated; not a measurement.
{"formula": "K2AgSb3O9", "space_group": "Pn-3", "property": "point defect", "of": {"defect": "Ho on Ag's site"}, "method": {"name": "DD-RSH-CAM supercell at one k-point, with the atoms held where r²SCAN left them after a search in PBEsol, and corrected for its size, with the 4f electrons of Ho held in the core, as many as Ho³⁺ has", "program": "VASP 6.6.1, with our DFT code for the band gap and the permittivities, and pydefect 0.10.1 for the correction", "known_error": "This sort of defect wasn't checked systematically, but donors' levels deeper than 0.1 eV were 0.4 eV from measured ones on average, and anion vacancies' 0.2 eV; any level at which the 4f shell of Ho gains or loses an electron is missing, and so is any charge that needs one."}, "notes": ["Charges from +2 to 0 were calculated, in a supercell of 60 atoms whose images lie 9.5 Å apart. There, at one mean-value k-point, away from Γ, VASP relaxed nine defect structures with PBEsol, and then, with r²SCAN, the best at each charge that the defect held. A relaxation stops, often at its first step in the second functional, once it is predicted to gain under 4 meV more in the first or 8 meV in the second, and that gain is counted. One that runs out of steps may have up to 50 meV left. The size correction (after Kumagai and Oba) uses a static permittivity of 9.4.", "The remaining notes are on the crystal's structure and ground state.", "r²SCAN puts Cu's and Ag's filled d levels too high, so such a compound's gap is typically 0.8 to 1.5 eV too narrow, and can close.", "With spin–orbit coupling a gap in r²SCAN is usually too narrow, so it needn't be nearer the real one than the gap without."], "caution": "Some of these results are doubtful; see the notes after them.", "values": {"stable_charges": null, "transition_levels": null}, "structure": {"origin_choice": 2, "cell": {"a": 9.528}, "sites": [["K", "8e", 0.3976, 0.3976, 0.3976], ["Ag", "4b", 0, 0, 0], ["Sb", "12g", 0.0912, 0.75, 0.25], ["O", "12f", 0.612, 0.25, 0.25], ["O", "24h", 0.0393, 0.0897, 0.7506]], "relaxed_in": "r²SCAN", "starting_structure": "a guess, made by putting other elements into another crystal's structure, and relaxing or resizing it with learned potentials"}, "ground_state": {"method": "r²SCAN", "program": "our DFT code", "energy_above_hull_meV_per_atom": 0, "magnetic_order": "none"}, "notes_on_the_results": {"notes": ["VASP then ran DD-RSH-CAM on two of the defect's structures and on the perfect cell, with the atoms held. Those are the states that were stable in r²SCAN or might become so, and the hybrid hasn't tested any other charge. The valence-band top is the perfect cell's highest level, moved by r²SCAN's step from its k-point to the true top, and the gap of 4.9 eV is DD-RSH-CAM's by our DFT code. These values leave out spin–orbit coupling, which narrows the ground state's gap by 0.10 eV. DD-RSH-CAM's share of exact exchange falls from 100% at short range to 29% at long range, which is the inverse of the crystal's electronic permittivity, and is half way between at 0.3 Å.", "Its levels in DD-RSH-CAM aren't settled, since at a charge of +1 a carrier has a wide orbital, which in so small a cell gains up to 0.5 eV too much by exchange with itself.", "Counting from the valence-band top, the study from r²SCAN's energies, in HSE06's gap of 2.9 eV, has (+2/+1) shallow, about 0.21 eV from the conduction-band bottom by a hydrogen-like model; (+1/0) shallow, about 0.054 eV from the conduction-band bottom by a hydrogen-like model.", "These further numbers aren't settled. By DD-RSH-CAM's own states, at +2 and +1, (+2/+1) lies 0.30 eV below the conduction-band bottom. The energy of so spread an electron depends on the cell. At its one k-point, the perfect crystal's lowest empty level lies 0.68 eV above the conduction-band bottom, and the electron gains up to 0.54 eV by exchange with itself.", "The remaining notes are on the crystal's structure and ground state.", "The ground state's band edges weren't searched for again with spin–orbit coupling, so its gap with that may be too wide."]}, "run_times": {"this_property": ["Our DFT code, r²SCAN DFPT permittivity and Born charges with their ground state (60 atoms, 3×3×3 k-mesh, further k-points of its own for the field's response): 2.8 min on 16 vCPUs (Intel Xeon).", "Our DFT code, RPA@r²SCAN dielectric matrix at one q-point with its ground state (60 atoms, 1 k-point, 3,609 empty bands, 100 eV screening cutoff): 4.2 min on 16 vCPUs (Intel Xeon).", "Our DFT code, DD-RSH-CAM single point (60 atoms, 2×2×2 k-mesh): 3.8 min on 32 vCPUs (Intel Xeon).", "Our DFT code, r²SCAN single point (60 atoms, 3×3×3 k-mesh): 11 s on 16 vCPUs (Intel Xeon).", "Our DFT code, HSE06 single point (60 atoms, 2×2×2 k-mesh): 3.0 min on 32 vCPUs (Intel Xeon).", "Our DFT code, r²SCAN single point with band energies (60 atoms, 3×3×3 k-mesh, bands at 4 k-points): 13 s on 16 vCPUs (Intel Xeon).", "Our DFT code, r²SCAN DFPT Γ-point phonons, permittivity and Born charges with their ground state (60 atoms, 3×3×3 k-mesh, further k-points of its own for the field's response): 6.6 min on 16 vCPUs (Intel Xeon).", "pydefect, finite-size charge corrections, 9 runs: 2 to 3 s each on 4 vCPUs, summing to 19 s.", "Its runs, timed or not, include those on the perfect crystal, and the semilocal search for the defect's structures."]}}